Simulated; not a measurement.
{"formula": "Cu2HgIn2S5", "space_group": "Cm", "property": "band gap", "method": {"name": "HSE06, without phonons or spin–orbit coupling, but for the values that name the coupling", "program": "dft", "known_error": "In our tests on 80 compounds of Cu or Ag, HSE06 missed the measured gap by 0.35 eV on average, and was usually too narrow."}, "notes": ["The change that spin–orbit coupling makes to the gap is from HSE06 made self-consistent with it.", "The remaining notes are on the crystal's structure and ground state.", "r²SCAN puts Cu's and Ag's filled d levels too high, so such a compound's gap is typically 0.6 to 1.1 eV too narrow, and can close."], "structure": {"cell": {"a": 20.69, "b": 3.966, "c": 5.594, "beta": 105.41}, "sites": [["Cu", "2a", 0, 0, 0], ["Cu", "2a", 0.1903, 0, 0.1945], ["Hg", "2a", 0.4032, 0, 0.4164], ["In", "2a", 0.595, 0, 0.6058], ["In", "2a", 0.7924, 0, 0.8071], ["S", "2a", 0.0946, 0, 0.3325], ["S", "2a", 0.2858, 0, 0.5265], ["S", "2a", 0.4998, 0, 0.7941], ["S", "2a", 0.694, 0, 0.9823], ["S", "2a", 0.9013, 0, 0.1222]], "relaxed_in": "r²SCAN", "starting_structure": "a calculated one, made by putting other elements into a structure from the Materials Project or the Crystallography Open Database and relaxing it with the learned potential PET-OMat"}, "values": {"band_gap_eV": 0.75, "gap_type": "direct", "valence_top_at": "Γ", "conduction_bottom_at": "Γ", "least_direct_gap_eV": 0.75, "band_gap_with_spin_orbit_eV": 0.74, "least_direct_gap_with_spin_orbit_eV": 0.74}, "ground_state": {"method": "r²SCAN", "program": "dft", "energy_above_hull_meV_per_atom": 13, "band_gap_eV": 0.0, "band_gap_with_spin_orbit_eV": 0.0, "magnetic_order": "none"}, "notes_on_the_results": {"notes": ["The structure was relaxed as a metal's, since r²SCAN leaves it no gap."]}, "run_times": {"this_property": ["HSE06 single point with band energies, 6 runs (10 atoms): from 44 s (36 k-points, bands at 1 k-point) to 4.0 min (100 k-points, bands at 5 k-points) on 16 vCPUs (AMD EPYC), summing to 12 min.", "HSE06 single point, 3 runs (10 atoms): from 45 s (36 k-points) to 3.1 min (100 k-points) on 16 vCPUs (AMD EPYC), summing to 4.8 min.", "HSE06+SOC single point with band energies, 2 runs (10 atoms, 48 k-points): 16 min (bands at 1 k-point) and 66 min (bands at 5 k-points) on 16 vCPUs (AMD EPYC).", "Together these used 26 vCPU-hours."]}}